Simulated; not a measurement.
{"formula": "ZrTi2Rh3", "space_group": "P4/mmm", "property": "plasma frequency and Fermi velocity", "method": {"name": "r²SCAN", "program": "The DFT code and BoltzTraP2 26.3.1", "known_error": "In our tests on 28 metals, its plasma frequencies missed the measured ones by 13% in the median and were mostly too high, most of all in the magnets Fe and FeSn, at 1.7 and 2.6 times the measured."}, "notes": ["BoltzTraP2 interpolated the bands from 1280 irreducible k-points. The sums over the Fermi surface are at 300 K, without spin–orbit coupling. The plasma frequency is Drude's, unscreened. All electrons are taken to have one mean free path λ, which isn't calculated. Correlations that make electrons heavier are left out.", "These are the figures of the magnetic order that is given, and can change much with that order."], "caution": "The crystal's structure or ground state is in some doubt; see the notes after the results.", "structure": {"cell": {"a": 3.035, "c": 10.214}, "sites": [["Zr", "1a", 0, 0, 0], ["Ti", "2g", 0, 0, 0.3412], ["Rh", "1d", 0.5, 0.5, 0.5], ["Rh", "2h", 0.5, 0.5, 0.2006]], "relaxed_in": "r²SCAN", "starting_structure": "a calculated one from the Alexandria database"}, "values": {"plasma_frequency_eV": 3.52, "rms_fermi_velocity_1e5_m_per_s": 3.32, "resistivity_times_mean_free_path_1e-16_ohm_m2": 14.5, "lowest_plasma_frequency_eV": 2.28, "highest_plasma_frequency_eV": 3.99, "resistivity_times_mean_free_path_along_best_axis_1e-16_ohm_m2": 11.8, "resistivity_times_mean_free_path_along_worst_axis_1e-16_ohm_m2": 26.0, "spin_polarisation_of_current_percent": 3}, "ground_state": {"method": "r²SCAN", "program": "dft", "energy_above_hull_meV_per_atom": 28, "magnetic_order": "ferromagnetic", "kind_of_order_is_decided_in_this_method": false}, "notes_on_the_results": {"notes": ["The plasma frequency is 3.99 eV in the ab plane and 2.28 along c, with a root mean square of 3.52.", "The resistivity times λ is 11.8 × 10⁻¹⁶ Ω m² in the ab plane and 26.0 along c, with a harmonic mean of 14.5.", "The mean plasma frequency is 2.52 eV for the majority spin and 2.45 eV for the minority spin, which add in squares. In these sums the two spins have 0.32 and 0.35 states per eV and atom, with root-mean-square velocities of 3.44 and 3.21 × 10⁵ m/s. With one relaxation time, the current's spin polarisation is 3%, in favour of the majority spin.", "The remaining notes are on the crystal's structure and ground state.", "The magnetic order is undecided, since the lowest states are too close to rank with confidence. DFT often gives a metal weak moments that the real one lacks, so this one's may not be real."]}, "run_times": {"this_property": ["r²SCAN single point with band energies (6 atoms, 1,024 k-points, bands at 84 k-points, spin-polarised): 36 s on 4 vCPUs (AMD EPYC).", "r²SCAN single point with band energies, 7 runs (6 atoms, 1,024 k-points, spin-polarised): from 13 s (bands at 216 k-points) to 22 s (bands at 640 k-points) on 16 vCPUs, summing to 2.2 min.", "BoltzTraP2, band interpolation and Boltzmann transport, 4 runs (6 atoms, 16 bands): from 9 s (84 irreducible k-points) to 19 s (1,280 irreducible k-points) on 4 vCPUs (AMD EPYC), summing to 47 s.", "Together these used 40 vCPU-minutes."]}}